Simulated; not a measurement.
{"formula": "Sr2AuBi2", "space_group": "C2/m", "property": "Mössbauer parameters", "of": {"nucleus": "197Au"}, "method": {"name": "r²SCAN+rVV10", "program": "dft", "known_error": "Those of linear gold(I) were 11 to 38% too small, and those of square-planar gold(III) up to 1.9 mm/s off, most of all where the measured one is near zero."}, "notes": ["Spin–orbit coupling is left out, which can move the gradients at and beside Au and Bi. In our tests it moved some heavy elements' by next to nothing, and Bi's in Bi₂Se₃ by over half.", "The line was fitted to shifts from −1.47 to +2.45 mm/s, so one outside that range may be further off."], "structure": {"cell": {"a": 12.065, "b": 4.743, "c": 12.311, "beta": 116.38}, "sites": [["Sr", "4i", 0.0505, 0, 0.3816], ["Sr", "4i", 0.3314, 0, 0.8301], ["Au", "4i", 0.3858, 0, 0.1745], ["Bi", "4i", 0.103, 0, 0.9503], ["Bi", "4i", 0.3262, 0, 0.3757]], "relaxed_in": "r²SCAN+rVV10", "starting_structure": "a calculated one from the Alexandria database"}, "values": {"sites": {"Au": {"isomer_shift_mm_per_s": null, "quadrupole_splitting_mm_per_s": 2.71, "Vzz_1e21_V_per_m2": 25.2, "asymmetry": 0.28, "Vzz_axis": "at 86° to its shortest bond (to Bi)"}}}, "ground_state": {"method": "r²SCAN+rVV10", "program": "dft", "energy_above_hull_meV_per_atom": 71, "magnetic_order": "none"}, "notes_on_the_results": {"notes": ["The parameters are for atoms at rest. Velocities are for the γ ray of 77.3 keV. The splitting has the sign of eQVzz, for the ground level's tabulated quadrupole moment Q of +547 mb (Stone, IAEA, INDC(NDS)-0833, 2021).", "At Au the isomer shift comes out as +2.84 mm/s.", "By Löwdin's projections in the DFT code, Au's d orbitals hold 9.69 electrons, and dxy + dx²−y² − (dxz + dyz)/2 − dz² is −0.02, with z along the axis of Vzz. These counts move charge from anions to cations, so they compare only between sites with like neighbours, and to about 0.03 electron. A positive imbalance makes Vzz more positive, but uneven p orbitals, which aren't counted, often outweigh it.", "The isomer shift is against a source in Pt, from the density at the nucleus by a straight line that is fitted to the measured shifts of 12 sites. It misses those by nearly a fifth of their range, so the shift isn't given as a value.", "The remaining notes are on the crystal's structure and ground state.", "Spin–orbit coupling takes the ground state's density of states at the Fermi level from 0.13 to 0.17 per eV per atom."]}, "run_times": {"this_property": ["r²SCAN+rVV10 single point with electric field gradients (10 atoms, 1,512 k-points): 57 s on 16 vCPUs (Intel Xeon).", "r²SCAN+rVV10 single point with electric field gradients on a coarser k-mesh as a check (10 atoms, 588 k-points): 2.2 min on 4 vCPUs (Intel Xeon).", "r²SCAN+rVV10 single point (10 atoms, 384 k-points): 25 s on 16 vCPUs (AMD EPYC).", "Together these used 31 vCPU-minutes."]}}